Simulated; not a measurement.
{"formula": "MgRuSi", "space_group": "I4mm", "property": "relaxed structure and formation energy", "method": {"name": "r²SCAN", "program": "dft", "known_error": "On alloys and other crystals with few anions or none in our tests, it missed measured formation enthalpies by 0.05 eV per atom and volumes by 1.5% on average. Its competing phases and elements may have used any of our builds. Put on one zero, their energies agreed within 0.13 meV per atom in nine of ten, but about one magnetic run in fifty ended in another state."}, "notes": ["A learned potential took the relaxation's first steps, and DFT finished it. No distortion of lower symmetry was looked for, except any that an order of spins or orbitals brings, so the crystal may be unstable against one.", "The hull is built from a list of measured and predicted phases of these elements, in the same method. Most of those were relaxed by a learned potential and then loosely by DFT, which in a few left the potential's cell as it was.", "In our tests the cohesive energies of 22 transition metals missed by 0.4 eV per atom on average, and a compound carries its elements' errors in proportion.", "The states at the Fermi level are averaged over about 0.1 eV.", "The formation energy is relative to hcp Mg, hcp Ru and diamond Si."], "structure": {"cell": {"a": 3.081, "c": 9.199}, "sites": [["Mg", "2a", 0, 0, 0], ["Ru", "2a", 0, 0, 0.3091], ["Si", "2a", 0, 0, 0.6937]], "relaxed_in": "r²SCAN", "before_relaxation": {"source": "a calculated one from the Open Quantum Materials Database", "space_group": "I4mm", "cell": {"a": 3.103, "c": 9.249}, "sites": [["Mg", "2a", 0, 0, 0], ["Ru", "2a", 0, 0, 0.3094], ["Si", "2a", 0, 0, 0.6926]]}}, "values": {"formation_energy_eV_per_atom": -0.475, "energy_above_hull_meV_per_atom": 43, "cohesive_energy_eV_per_atom": 4.7, "band_gap_eV": 0.0, "states_at_fermi_level_per_eV_per_atom": 0.08, "unenhanced_sommerfeld_coefficient_mJ_per_K2_per_mol_of_atoms": 0.2, "density_g_per_cm3": 5.84, "volume_Å3_per_atom": 14.55, "magnetic_order": "none", "dimensions_of_bonding": 3, "is_polar": true, "nearest_neighbours_Å": {"Ru–Si": 2.42, "Mg–Ru": 2.8}, "neighbours": {"Mg": "5 Ru (4 at 2.80 and 1 at 2.84 Å), 5 Si (4 at 2.81 and 1 at 2.82 Å) and 4 Mg at 3.08 Å", "Ru": "4 Si at 2.42 Å, 5 Mg (4 at 2.80 and 1 at 2.84 Å) and 4 Ru at 3.08 Å", "Si": "4 Ru at 2.42 Å and 5 Mg (4 at 2.81 and 1 at 2.82 Å)"}, "shortest_distances_of_other_pairs_Å": {"Si–Si": 3.08}, "lowest_mixture_of_other_formulas": [{"formula": "MgRu6Si5", "space_group": "Immm", "share_of_atoms": 0.667, "formation_energy_eV_per_atom": -0.632, "structure_is_from": "Alexandria"}, {"formula": "Mg2Si", "space_group": "Fm-3m", "share_of_atoms": 0.167, "formation_energy_eV_per_atom": -0.204, "structure_is_from": "the Materials Project"}, {"formula": "Mg", "share_of_atoms": 0.167}], "energy_above_that_mixture_meV_per_atom": -20}, "notes_on_the_results": {"notes": ["The crystal lies 43 meV per atom above another structure of this formula, one from OQMD in space group Pnma. That structure has a formation energy of −0.518 eV per atom and 15.3 Å³ per atom, and is listed with 12 atoms in its primitive cell. On its own mesh of k-points, that structure's gap is zero in r²SCAN.", "No lower state came from starting with parallel spins.", "It has no gap, as the valence and conduction bands overlap, by at least 0.30 eV."]}, "run_times": {"relaxation_and_ground_state": ["The learned potential PET-MAD, first guess at the structure, which DFT may not use (3 atoms): 12 s on 4 vCPUs (AMD EPYC).", "r²SCAN single point, 4 runs (3 atoms): from 5 s (800 k-points, light settings) to 8 s (800 k-points, spin-polarised, light settings) on 4 vCPUs (Intel Xeon), summing to 26 s.", "r²SCAN relaxation (3 atoms, 864 k-points, 5 steps): 9 s on 4 vCPUs (Intel Xeon).", "r²SCAN relaxation (3 atoms, 4,500 k-points, 5 steps): 14 s on 16 vCPUs (Intel Xeon).", "r²SCAN single point with band energies, 4 runs (3 atoms, 972 k-points): from 6 s (bands at 14 k-points) to 35 s (bands at 1,393 k-points) on 4 vCPUs (Intel Xeon), summing to 60 s.", "Together these used 11 vCPU-minutes."]}}